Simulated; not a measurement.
{"formula": "Eu9MgB20O41S2", "space_group": "P6_3/m", "property": "a calculation that gave no result", "of": "relaxed structure and ground state", "method": {"name": "HSEsol", "program": "dft", "in_general": "The crystal is relaxed with density functional theory in a plane-wave PAW code, using HSEsol, a hybrid of PBEsol with a quarter of exact exchange at short range, with spin. DFT starts from a learned potential's guess (PET-MAD or PET-OMat) where that lies near the starting structure, and from the starting structure too where the guess goes far. A few collinear magnetic orders are tried wherever a moment survives, and the relaxation keeps the starting symmetry unless such an order lowers it. All this is at 0 K, for perfectly ordered crystals, without zero-point energy, spin–orbit coupling, a Hubbard U or long-range dispersion forces. Here r²SCAN relaxes each crystal first and searches its magnetic orders. HSEsol then relaxes it again on a coarser k-mesh, and its energy is corrected to the usual mesh by the change that r²SCAN shows between the two. In HSE06, where we tested it, that leaves an error of about 2 meV per atom in an insulator, and up to 20 in a metal. Where both functionals give a crystal no moments and a gap of over 0.15 eV, and r²SCAN shows that the coarser mesh displaces its structure, that is corrected in the same way."}, "notes": ["Its times may leave out other runs that it had begun."], "structure": {"relaxed_in": null, "starting_structure": "a measured one from the Crystallography Open Database", "before_relaxation": {"space_group": "P6_3/m", "cell": {"a": 8.271, "c": 24.919}, "sites": [["Eu", "6h", 0.0898, 0.3155, 0.25], ["Eu", "12i", 0.1081, 0.7729, 0.6038], ["Mg", "2b", 0, 0, 0], ["B", "4f", "1/3", "2/3", 0.5313], ["B", "12i", 0.1357, 0.5019, 0.6999], ["B", "12i", 0.1386, 0.7328, 0.0377], ["B", "12i", 0.1447, 0.628, 0.1318], ["O", "4f", "1/3", "2/3", 0.5886], ["O", "6h", 0.4254, 0.3911, 0.25], ["O", "12i", 0.0259, 0.3968, 0.6538], ["O", "12i", 0.0858, 0.8592, 0.0527], ["O", "12i", 0.1127, 0.5926, 0.0728], ["O", "12i", 0.1796, 0.6971, 0.6939], ["O", "12i", 0.1845, 0.4806, 0.1484], ["O", "12i", 0.2042, 0.734, 0.5132], ["S", "4e", 0, 0, 0.1711]]}}, "notes_on_the_results": {"notes": ["The electrons did not reach self-consistency."]}, "run_times": {"this_calculation": ["The learned potential PET-OMat, first guess at the structure, which DFT may not use (146 atoms): 31 s on 4 vCPUs (AMD EPYC).", "r²SCAN single point, 83 runs (146 atoms, spin-polarised): from 46 s (9 k-points) to 13 min (32 k-points, light settings) on 16 vCPUs, summing to 7.5 h.", "r²SCAN relaxation, 2 runs (146 atoms, spin-polarised, 7 steps): 4.0 min (32 k-points) and 4.7 min (50 k-points) on 16 vCPUs (AMD EPYC).", "r²SCAN+U single point, 79 runs (146 atoms, spin-polarised): from 43 s (9 k-points, light settings) to 23 min (32 k-points, light settings) on 16 vCPUs, summing to 13 h.", "r²SCAN+U search for the lowest filling of the orbitals (146 atoms, 4 k-points, spin-polarised, light settings): 47 min on 32 vCPUs (AMD EPYC).", "r²SCAN+U search for the lowest filling of the orbitals (146 atoms, 4 k-points, spin-polarised, light settings): 4.2 min on 16 vCPUs (Intel Xeon).", "r²SCAN+U single point, 2 runs (146 atoms, spin-polarised, light settings): 4.4 min (9 k-points) and 5.9 min (32 k-points) on 16 vCPUs.", "r²SCAN+U single point, 2 runs (146 atoms, 72 k-points, spin-polarised): 19 to 34 min each on 32 vCPUs (AMD EPYC).", "r²SCAN+U single point, with its SCF unconverged, 3 runs (146 atoms, 72 k-points, spin-polarised): 68 min to 4.3 h each on 32 vCPUs (Intel Xeon), summing to 7.5 h.", "r²SCAN+U single point, out of memory, 3 runs (146 atoms, 72 k-points, spin-polarised): 15 to 59 s each on 32 vCPUs, summing to 90 s.", "HSEsol single point, unfinished, 3 runs (146 atoms, 4 k-points, spin-polarised): 10 h each on 32 vCPUs, summing to 30 h.", "PBEsol+U single point, 2 runs (146 atoms, 4 k-points, spin-polarised): 33 to 34 min each on 16 vCPUs (Intel Xeon).", "PBEsol+U search for the lowest filling of the orbitals, 2 runs (146 atoms, 4 k-points, spin-polarised, light settings): 20 to 25 min each on 32 vCPUs (AMD EPYC).", "PBEsol+U single point, 2 runs (146 atoms, 4 k-points, spin-polarised): 37 to 67 s each on 16 vCPUs.", "HSEsol single point (146 atoms, 4 k-points, spin-polarised): 2.6 h on 32 vCPUs (AMD EPYC).", "HSEsol single point, with its SCF unconverged, 2 runs (146 atoms, 4 k-points, spin-polarised): 6.9 to 8.7 min each on 32 vCPUs (AMD EPYC).", "PBEsol+U single point, with its SCF unconverged (146 atoms, 4 k-points, spin-polarised): 4.5 min on 16 vCPUs (Intel Xeon).", "HSEsol relaxation, with its SCF unconverged, 2 runs (146 atoms, 4 k-points, spin-polarised): 8.6 to 16 min each on 32 vCPUs (AMD EPYC).", "Together these used 1738 vCPU-hours."]}}